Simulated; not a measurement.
{"formula": "CaY4Bi5", "space_group": "Immm", "property": "surface energy and work function", "of": {"face": "(0 1 1)", "terminations": ["Bi, with Y at 0.59 Å, Bi at 1.20 Å, Y at 1.81 Å, Bi at 2.41 Å, Y at 3.01 Å, Bi at 3.62 Å and Y at 4.23 Å beneath it as cut", "Ca, with Bi at 0.63 Å beneath it as cut"]}, "method": {"name": "r²SCAN+rVV10 on a slab", "program": "dft", "known_error": "In our r²SCAN tests, work functions were 0.2 eV too low on average and up to 0.7 (37 faces of 16 crystals), and five elements' mean surface energies within 21% of measurement; compounds' are untested."}, "notes": ["The surface stress is rough: in our test on one face of a metal, it went from 0.8 to 1.9 N/m with the mesh and the thickness.", "The slab's two sides differ, so its energy and stress are their means, and any pair of numbers is in the order of the terminations.", "The slab is bare and stoichiometric. A learned potential (PET-OMat) chose its cut and starting positions, from which r²SCAN+rVV10 relaxed it, with its middle held. A reconstruction may have been missed, and no other thickness was tried.", "The values leave out spin–orbit coupling."], "structure": {"cell": {"a": 4.466, "b": 6.312, "c": 22.418}, "sites": [["Ca", "2a", 0, 0, 0], ["Y", "4i", 0, 0, 0.2004], ["Y", "4i", 0, 0, 0.4014], ["Bi", "2d", 0.5, 0, 0.5], ["Bi", "4j", 0.5, 0, 0.1033], ["Bi", "4j", 0.5, 0, 0.3005]], "relaxed_in": "r²SCAN+rVV10", "starting_structure": "a calculated one from the Alexandria database", "slab": {"atoms": 30, "thickness_A": 18.2, "surface_cell": {"a": 4.47, "b": 11.86, "gamma": 79.1}}}, "values": {"mean_surface_energy_J_per_m2": 0.89, "work_function_eV": [4.76, 3.36], "mean_tensile_surface_stress_averaged_over_directions_N_per_m": 0.4, "outer_atoms_move_out_from_slab_middle_A": [{"Bi": -0.04}, {"Ca": -0.18}]}, "ground_state": {"method": "r²SCAN+rVV10", "program": "dft", "energy_above_hull_meV_per_atom": 25, "magnetic_order": "none"}, "notes_on_the_results": {"notes": ["The cut breaks 7.7 Y–Bi (3.16 Å) and 5.8 Ca–Bi (3.16 to 3.22 Å) bonds per nm², for the two new faces together.", "Another cut of this face gives 0.85 J/m²."]}, "run_times": {"this_property": ["The learned potential PET-OMat, first guess at the structure, which DFT may not use (10 atoms): 6 s on 4 vCPUs (AMD EPYC).", "The learned potential PET-OMat, screening and relaxations of candidate slabs, 3 runs (at most 112 atoms): from 25 s (1 face) to 2.6 min (14 faces) on 16 vCPUs (Intel Xeon), summing to 4.0 min.", "r²SCAN+rVV10 relaxation in a fixed cell, 5 runs (cell with vacuum): from 11 s (10 atoms, 54 k-points, 4 steps) to 2.2 min (60 atoms, 20 k-points, 5 steps) on 16 vCPUs (AMD EPYC), summing to 4.6 min.", "r²SCAN+rVV10 single point, 10 runs: from 11 s (10 atoms, 117 k-points, cell with vacuum) to 3.6 min (60 atoms, 35 k-points, cell with vacuum) on 16 vCPUs, summing to 12 min.", "Together these used 5.4 vCPU-hours.", "These runs were for 5 cuts of its faces together."]}}